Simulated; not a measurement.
{"formula": "Ba3SiO5", "space_group": "P-43m", "property": "dielectric response", "method": {"name": "r²SCAN perturbation theory, at 0 K", "program": "dft", "known_error": "In our tests against measurements, in r²SCAN, electronic permittivities of main-group and closed-shell compounds were typically 4% too high (65 crystals), and static ones under 20 were 4% off (85, mostly measured at room temperature)."}, "notes": ["The indices and the reflectance, at normal incidence, hold well below the gap and above the vibrations, and the polarisability is by Clausius and Mossotti's relation.", "Tensors have x along a and y in the plane of a and b, and a Born tensor is that of the atom at its site's listed position, with a row for each direction of the field. An element's sites are numbered in the structure's order.", "The listed frequencies are harmonic, at Γ and transverse, with each degenerate set given once. Stability away from Γ wasn't calculated.", "The static permittivity is for a cell that keeps its shape, so it leaves out any part from a piezoelectric strain.", "The remaining notes are on the crystal's structure and ground state.", "The gap in r²SCAN is typically 20 to 30% too narrow, by our tests."], "values": {"static_permittivity": 14.8, "electronic_permittivity": 3.31, "ionic_permittivity": 11.5, "refractive_index": 1.82, "principal_refractive_indices": [1.82, 1.82, 1.82], "birefringence": 0.0, "reflectance_below_the_gap": 0.085, "electronic_polarisability_Å3_per_formula_unit": 17.2, "static_permittivity_tensor": [[14.8, 0, 0], [0, 14.8, 0], [0, 0, 14.8]], "electronic_permittivity_tensor": [[3.31, 0, 0], [0, 3.31, 0], [0, 0, 3.31]], "born_charges_e": [{"site": "Ba", "mean": 2.64, "tensor": [[3.01, 0, 0], [0, 2.45, 0], [0, 0, 2.45]]}, {"site": "Si", "mean": 3.1}, {"site": "O1", "mean": -2.63}, {"site": "O2", "mean": -2.09, "tensor": [[-2.09, -0.36, -0.36], [-0.36, -2.09, -0.36], [-0.36, -0.36, -2.09]]}], "infrared_active_frequencies_cm-1": [119, 166, 202, 486, 858], "permittivity_that_each_adds": [2.56, 6.95, 1.4, 0.19, 0.39], "other_optical_frequencies_cm-1": [28, 142, 391, 818], "highest_polar_longitudinal_frequency_cm-1": 914}, "structure": {"cell": {"a": 5.488}, "sites": [["Ba", "3c", 0, 0.5, 0.5], ["Si", "1a", 0, 0, 0], ["O", "1b", 0.5, 0.5, 0.5], ["O", "4e", 0.173, 0.173, 0.173]], "relaxed_in": "r²SCAN", "starting_structure": "a calculated one from the Open Quantum Materials Database"}, "ground_state": {"method": "r²SCAN", "program": "dft", "energy_above_hull_meV_per_atom": 89, "magnetic_order": "none"}, "notes_on_the_results": {"notes": ["Of the 11.5 that the ions add to the mean permittivity, 6.95 comes from the vibration at 166 cm⁻¹ (kinetic energy 55% O, 30% Ba and 15% Si), 2.56 from that at 119 cm⁻¹ (89% Ba) and 1.40 from that at 202 cm⁻¹ (95% O). The polar vibrations' mean frequency, weighted by what each adds and taken over inverse squares, is 157 cm⁻¹.", "The lowest optical vibration's kinetic energy is 65% Ba and 35% O, and the highest one's 55% O and 45% Si.", "The remaining notes are on the crystal's structure and ground state.", "The crystal lies 89 meV per atom above another structure of this formula, a measured one (COD 2106454) in space group I4/mcm."]}, "run_times": {"this_property": ["r²SCAN DFPT Γ-point phonons, permittivity and Born charges with their ground state (9 atoms, 54 k-points, further k-points of its own for the field's response): 43 s on 4 vCPUs (AMD EPYC)."]}}